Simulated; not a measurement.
{"formula": "SrCaSn", "space_group": "Pnma", "property": "point defect", "of": {"defect": "Mn on Ca's site"}, "method": {"name": "r²SCAN supercell at one k-point, searched from several starting structures in PBEsol, corrected for its size, and set against HSE06's band edges", "program": "VASP 6.6.1, with our DFT code for the band edges and the permittivity, and pydefect 0.10.1 for the correction", "known_error": "Twenty-nine levels of Ti to Cu, nearly all in tetrahedral semiconductors, were 0.2 eV from measured ones on average, but both in gaps of over 3.5 eV were 0.8 too high; formation energies were 0.5 eV off for Schottky and Frenkel pairs, nearly all in halides, and a like calculation of neutral oxygen vacancies was 0.8 eV off."}, "notes": ["Charges from +3 to −1 were calculated, in a supercell of 48 atoms whose images lie 12.8 Å apart. There, at one mean-value k-point, away from Γ, VASP relaxed 29 defect structures with PBEsol, and then, with r²SCAN, the best at each charge that the defect held. A relaxation stops, often at its first step in the second functional, once it is predicted to gain under 4 meV more in the first or 8 meV in the second, and that gain is counted. One that runs out of steps may have up to 50 meV left. The size correction (after Kumagai and Oba) uses a static permittivity of 22 to 23 by axis.", "Where Mn has a partly filled d or f shell, its levels are less sure, since r²SCAN misplaces such a shell.", "Only the nearest neighbours are listed, so longer bonds may be left out."], "caution": "Some of these results are doubtful; see the notes after them.", "structure": {"cell": {"a": 8.455, "b": 5.17, "c": 9.609}, "sites": [["Sr", "4c", 0.0211, 0.25, 0.1821], ["Ca", "4c", 0.1488, 0.25, 0.5714], ["Sn", "4c", 0.2652, 0.25, 0.8916]], "relaxed_in": "r²SCAN", "starting_structure": "a measured one from the Crystallography Open Database"}, "values": {"host_band_gap_eV": 0.67, "stable_charges": [0], "transition_levels": [], "formation_energy_with_fermi_level_at_valence_band_top_eV": {"0": 0.55, "-1": 1.57}, "formation_energy_with_fermi_level_in_mid_gap_eV": 0.55, "growth_for_these_energies": {"favours_the_defect": "most", "chemical_potentials_from_elements_at_0_K_eV": {"Mn": 0.0, "Ca": -0.8}, "in_equilibrium_with": ["solid SrMnSn from the Materials Project"]}, "unpaired_electrons": {"0": 5}}, "ground_state": {"method": "r²SCAN", "program": "our DFT code", "energy_above_hull_meV_per_atom": 0, "magnetic_order": "none"}, "notes_on_the_results": {"notes": ["Aligned by the mean electrostatic potential, HSE06's valence-band top lies 0.08 eV below r²SCAN's, and its conduction-band bottom 0.01 eV below r²SCAN's, whose gap is 0.59 eV with the supercell's settings. These values leave out spin–orbit coupling, which narrows the ground state's gap by 0.04 eV. Unless it is said below, a deep level stays put while those edges move, so its depth changes by that edge's shift.", "The defect is neutral at every Fermi level, with no level in the gap. No negative state was found to be stable in the gap (though the crossing (0/−1) lies only 0.35 eV inside the conduction band).", "At a charge of 0, with five unpaired electrons and 97% of the atoms' spin on one Mn, it has 4 Sn at 3.01 to 3.17 Å, 3 Sr at 3.66 to 3.70 Å and 2 Ca at 3.72 Å, where Ca had 4 Sn at 3.19 to 3.26 Å, 3 Sr at 3.79 to 3.89 Å and 2 Ca at 3.86 Å.", "With the Fermi level at the valence-band top, the formation energy is 4.23 eV at a charge of +3 and 2.07 eV at +2. By these runs those charges are never stable, and in a larger cell the defect may not keep them.", "Elemental Mn is taken as antiferromagnetic, body-centred cubic δ-Mn. That came out below α-Mn, the real form at room temperature, in the collinear magnetic orders that we calculated.", "The remaining notes are on the crystal's structure and ground state.", "At its size, the gap in r²SCAN is typically 20 to 40% too narrow, by our tests, and can be under half the real one."]}, "run_times": {"this_property": ["Our DFT code, r²SCAN single point, 2 runs (12 atoms): 11 s (24 k-points) and 19 s (90 k-points) on 4 vCPUs (AMD EPYC).", "Our DFT code, HSE06 single point with band energies (12 atoms, 54 k-points, bands at 4 k-points): 2.5 min on 32 vCPUs (AMD EPYC).", "Our DFT code, r²SCAN single point with band energies (12 atoms, 54 k-points, bands at 4 k-points): 13 s on 4 vCPUs (AMD EPYC).", "Our DFT code, r²SCAN DFPT Γ-point phonons, permittivity and Born charges with their ground state (12 atoms, 90 k-points, further k-points of its own for the field's response): 2.3 min on 16 vCPUs (AMD EPYC).", "pydefect, finite-size charge corrections, 31 runs: 1 to 4 s each on 4 vCPUs, summing to 69 s.", "Its runs, timed or not, include those on the perfect crystal, and any on an element, but not those behind its hull of competing phases."]}}